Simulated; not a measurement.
{"formula": "Eu2O3", "space_group": "C2/m", "property": "lattice thermal conductivity", "of": {"temperature_K": 600}, "method": {"name": "the phonons' Boltzmann equation with three-phonon, four-phonon and isotope scattering but none by electrons or spins, and wave-like tunnelling between branches, on forces from r²SCAN", "program": "The DFT code, phono3py 4.13 and FourPhonon 1.3, with our own scripts for the force constants", "known_error": "In our tests near 300 K, some in PBEsol, crystals that were too anharmonic for this method or had imaginary modes came out at 0.3 to 4 times the measured value."}, "notes": ["An element's sites are numbered in the order in which the structure lists them.", "The supercells' electrons are smeared by 0.2 eV, which weakens any anomaly that comes from the Fermi surface.", "Wavevectors q are in the reciprocal axes of the conventional cell.", "The remaining notes are on the crystal's structure and ground state.", "A real form can lie above another if it is made at high pressure or temperature. DFT can also misrank two forms, as r²SCAN puts rutile above anatase, and hcp Co above bcc.", "r²SCAN puts Eu's filled 4f levels too high, which narrows the gap of a compound of divalent Eu or closes it, and its volume can be 5% too small. It also binds trivalent Eu too weakly, by about 0.6 eV for each Eu atom beyond its usual error, in our test against measurement.", "Beside the open 4f shell of trivalent Ce, Eu or Yb, the gap in r²SCAN usually opens at the 4f levels, and was 4 to 8 times too narrow in our tests on five oxides.", "r²SCAN can choose the wrong magnetic order, or give one to a crystal that really has none."], "caution": "Some of these results are doubtful; see the notes after them.", "structure": {"cell": {"a": 13.88, "b": 3.648, "c": 8.786, "beta": 99.49}, "sites": [["Eu", "4i", 0.1371, 0, 0.4911], ["Eu", "4i", 0.186, 0, 0.1356], ["Eu", "4i", 0.4656, 0, 0.1902], ["O", "2a", 0, 0, 0], ["O", "4i", 0.0256, 0, 0.6571], ["O", "4i", 0.2983, 0, 0.3696], ["O", "4i", 0.3251, 0, 0.0252], ["O", "4i", 0.3704, 0, 0.7107]], "relaxed_in": "r²SCAN", "starting_structure": "a calculated one from the Materials Project"}, "values": {"conductivity_W_per_m_K": null}, "ground_state": {"method": "r²SCAN", "program": "dft", "energy_above_hull_meV_per_atom": 28, "magnetic_order": "ferromagnetic"}, "notes_on_the_results": {"notes": ["The conductivity isn't settled, since at 600 K the calculated widths of its phonons are on average 16.8% of their frequencies, counting none as over 100%, and we trust this perturbation theory only up to 8%. Without four-phonon scattering, whose calculated rates are unsure once they are so high, the mean width would be 11.2%. The fitted force constants give no imaginary phonon.", "The solution itself came to 1.11 W/(m K), as a mean over directions. That and the figures below may be far off, and count as no values. In our tests, crystals that were too anharmonic mostly came out at 0.4 to 0.9 times their measured conductivities, but CuI at 4 times. The force constants were fitted to the forces in 92 randomly displaced supercells, without the long-range forces of Born charges, which need a gap.", "By direction, the solution came to 1.26 W/(m K) along a, 1.12 along b and 0.95 along c.", "The forces are those of the ferromagnetic state that was calculated, at 0 K. Heat that the spins carry is left out, and so is their scattering of phonons. That scattering would lower the lattice's part, above all where the spins are disordered. In r²SCAN the crystal has no gap, or one of under 0.1 eV. Heat that electrons carry, which is most of a good metal's, is left out, and so is their scattering of phonons. In our test, InAs, InSb and black phosphorus, whose calculated gaps are under 0.1 eV, came within 13% of their measured conductivities. Cu, TiC and θ-TaN came within 15% of the lattice's part in published calculations that have that scattering, but W was 4 times as high. Al was about 2 to 3.5 times as high as published even without it. TiN, HfN, TaC and NbC, which were checked for their high values, were 4 to 9 times as high as published lattice parts.", "The heat capacity is 2.72 MJ/(m³ K). In displacements as large as classical thermal motion's, the cubic forces are 22% of the harmonic ones. The strongest bonds set that figure, which says little of a loosely held atom. Over all the modes, most of which carry little heat, the phonons' widths are on average 16.8% of their frequencies, and would be 11.2% without four-phonon scattering. Four-phonon collisions make 25% of the scattering of those that carry the heat.", "Half of the heat is carried by phonons below 54 cm⁻¹, and nine tenths below 297, in a spectrum that reaches 510. Half is carried by free paths of over 3.3 nm, in modes that hold 0.71% of the heat capacity. Half is carried by phonons that are faster than 2.4 km/s, and half by those that live longer than 1.3 ps. These medians follow whichever modes still carry the heat, so more scattering can raise them.", "By frequency, in steps of 50 cm⁻¹ from zero, the shares of the heat are 47, 21, 14, 6, 1, 2, 2 and 4%, with 5% above 400. By branch, counted from the lowest at each wavevector, the first 6 carry 13, 34, 7, 5, 2 and 2%, and the other 39 together 35%.", "These are the 8 modes with the largest shares of the heat on this mesh of 450 wavevectors, each with its number of equivalent wavevectors, its frequency, speed and lifetime, and their joint share: branch 2 at q = (1/3, 0, 0), ×2, 26 cm⁻¹, 3.2 km/s, 31 ps, 9.2%; branch 2 at q = (1/3, 1/15, −1/5), ×4, 38 cm⁻¹, 3.2 km/s, 9.6 ps, 4.2%; branch 2 at q = (0, 1/15, 0), ×2, 19 cm⁻¹, 3.0 km/s, 18 ps, 3.4%; branch 2 at q = (0, 0, 1/5), ×2, 20 cm⁻¹, 2.7 km/s, 14 ps, 2.8%; branch 1 at q = (0, 1/15, 1/5), ×4, 26 cm⁻¹, 2.9 km/s, 6.7 ps, 2.4%; branch 2 at q = (1/3, 1/15, 0), ×4, 24 cm⁻¹, 2.5 km/s, 6.8 ps, 1.9%; branch 1 at q = (1/3, 0, 0), ×2, 20 cm⁻¹, 2.4 km/s, 10 ps, 1.7%; branch 3 at q = (0, 0, 1/5), ×2, 42 cm⁻¹, 5.2 km/s, 2.1 ps, 1.6%. The modes nearest Γ also stand for the longer waves that the mesh misses, so their shares, and those of the lowest frequencies, depend on the mesh. The four-phonon rates are sampled at random, so the lifetime and share of a mode that is scattered mostly that way can be far off.", "It would be 37% higher without four-phonon scattering, the same with one isotope of each element, and the same by relaxation times. Tunnelling between modes gives 47% of it, or 0.52 W/(m K), which is left out of the shares of the heat above. Our own correction for the longest sound waves, which phono3py's mesh samples poorly, gives 8% of the conductivity. In grains of 100 nm, whose walls scatter every phonon, it is 1.02 W/(m K), or 92% as much. That includes 0.51 W/(m K) of tunnelling, which was calculated again with the walls' scattering added to the modes' widths. Of the heat in those grains, tunnelling aside, half is carried below 70 cm⁻¹ and nine tenths below 346, and the lowest three branches carry 48%. With tunnelling, the conductivity within such a grain is 1.11 W/(m K) along a, 1.07 along b and 0.90 along c. Tunnelling isn't calculated again for the mean values without four-phonon scattering and with one isotope of each element, but is held at 0.52 W/(m K).", "By the fitted force constants, the lowest optical mode at Γ is 62 cm⁻¹, with 71% of its kinetic energy on Eu (47% on Eu3 and 19% on Eu1) and 29% on O (23% on O3); and the lowest mode of the waves that double the cell, at q = (1/2, 1/2, 1/2), is 36 cm⁻¹, with 82% of its kinetic energy on Eu (73% on Eu3) and 18% on O (14% on O3). Under 40 cm⁻¹ the fit can be off by tens of cm⁻¹, and can hide a weak instability. A mode can be low because its atoms are heavy, so these shares needn't show which atom is held most loosely.", "At 600 K its phonons are strongly damped. Heat then also shifts their frequencies, which is left out, and can change the value by a third or more.", "A separate calculation of its harmonic spectrum, by frozen waves, found no imaginary mode at its own wavevectors.", "The remaining notes are on the crystal's structure and ground state.", "The crystal lies 28 meV per atom above another structure of this formula, a measured one (COD 2300536) in space group Ia-3.", "Its Eu has a moment of about 6 μB, which marks it as trivalent, or nearly so. The real trivalent ion has no moment in its ground state, since its orbital moment, which is left out here, cancels its spin. r²SCAN also puts its one empty majority-spin 4f level at or just above the Fermi level, which closes any real gap or makes it far too narrow."]}, "run_times": {"this_property": ["Drawing of randomly displaced supercells: 2 s on 4 vCPUs (AMD EPYC).", "r²SCAN single point, 96 runs (spin-polarised): from 36 s (45 atoms, 3×3×3 k-mesh) to 8.3 min (75 atoms, 40 k-points) on 16 vCPUs, summing to 5.1 h.", "phono3py and FourPhonon, phonon Boltzmann transport with three-phonon scattering and randomly sampled four-phonon processes, after a fit of force constants to given forces (15 atoms, 450 three-phonon q-points): 4.2 min on 16 vCPUs (AMD EPYC).", "Together these used 82 vCPU-hours."]}}